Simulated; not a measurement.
{"formula": "Hf5SnGe2", "space_group": "I4/mcm", "property": "optical response and colour of a metal", "method": {"name": "r²SCAN", "program": "dft", "known_error": "In our tests on 21 metals, its reflectance near 633 nm missed the measured one by 4 percentage points in the median, but by 19 to 28 in copper, TiN and AuAl₂, and in an earlier test by 38 in VN."}, "notes": ["The spectrum is that of independent particles, without local fields or spin–orbit coupling. The free electrons' damping isn't calculated, but taken as 0.1 eV. The transitions between bands are smeared by 0.1 eV, and their lifetimes, which would smooth peaks and dips, are left out.", "A reflectance is a flat surface's at normal incidence, and the colour is that of its mirror reflection in daylight. They and ε are means over polarisations. The film is free-standing and has that mean ε, and the sunlight is AM1.5G. The sphere is far smaller than the wavelength, and a value for a range is a mean over photon energy.", "The lowest plasmon is taken as the first energy at which ε₁ rises through zero with an ε₂ under 2, or under 5 if that zero is sharp. The strongest peak of energy loss can lie far higher. Over 8 eV ε₁ often grazes zero, so the plasmon can be many eV wide, and another zero could have counted. Its energy hasn't been tested against measurement."], "values": {"unscreened_plasma_energy_of_free_electrons_eV": 2.66, "least_unscreened_plasma_energy_over_polarisations_eV": 2.1, "polarisation_of_plasmon_and_onset": "across c", "lowest_plasmon_eV": 18.0, "interband_onset_eV": null, "reflectance_percent": {"450 nm": 43, "550 nm": 45, "633 nm": 47, "650 nm": 47}, "permittivity_at_633_nm": {"ε1": 4.8, "ε2": 16}, "interband_ε2": {"0.5 eV": 68, "0.75 eV": 35, "1 eV": 26, "1.25 eV": 19, "1.5 eV": 16, "2 eV": 16, "3 eV": 13, "5 eV": 11}, "colour_CIELAB": {"L*": 73, "a*": 0, "b*": 2, "C*": 2}, "sunlight_absorbed_by_an_opaque_piece_percent": 49, "daylight_through_a_10_nm_film_percent": 29, "width_of_hyperbolic_range_eV": 0.0, "absorption_of_a_small_sphere_in_water_um2_per_um3": {"400 to 700 nm": 14, "700 to 1350 nm": 7.0}, "mean_interband_ε2_from_800_to_2500_nm": 29}, "structure": {"cell": {"a": 7.114, "c": 12.57}, "sites": [["Hf", "4c", 0, 0, 0], ["Hf", "16l", 0.156, 0.656, 0.1484], ["Sn", "4a", 0, 0, 0.25], ["Ge", "8h", 0.3588, 0.8588, 0]], "relaxed_in": "r²SCAN", "starting_structure": "a calculated one from the Alexandria database"}, "ground_state": {"method": "r²SCAN", "program": "dft", "energy_above_hull_meV_per_atom": 52, "magnetic_order": "none"}, "notes_on_the_results": {"notes": ["The free electrons' plasma energy is 2.66 eV (2.9 across c and 2.1 along c). The plasmon is given for light polarised across c, where the crystal conducts best. That polarisation's ε₁ first rises through zero at 1.36 eV, but with an ε₂ of 18 that is too damped to count as a plasmon. The lowest zero that is sharp, or has little loss, is the plasmon at 18.00 eV.", "For light polarised across c, the ε₂ of the transitions between bands is already over 1 at 0.3 eV, the lowest energy that is looked at, so no onset is given. A clear window, in which it stays under 1 just above the plasmon, is looked for only where the plasmon lies under 5 eV.", "At 633 nm, depending on the polarisation, it reflects 48% across c and 44% along c, a contrast of 4 points.", "The absorption of a small sphere of it in water has no strong, clear peak between 0.5 and 5 eV, but rises to 41 μm² per μm³ by 5 eV. The sphere's plasmon needs ε₁ near −3.5 and a small ε₂.", "From 5.80 eV to 6.30 eV, ε₁ is negative for one polarisation and positive for another, and that is the widest of several such stretches. But to count as hyperbolic it has to be larger in size than ε₂ in both, and no such range is 0.05 eV wide. Within that stretch it comes nearest at 6.16 eV, where ε is −0.60 + 10i across c and 0.55 + 9.9i along c."]}, "run_times": {"this_property": ["r²SCAN single point with independent-particle optics (16 atoms, 200 k-points, 100-point k-mesh for the optics, 316 bands, k·p interpolation between the k-points): 4.9 min on 4 vCPUs (Intel Xeon)."]}}